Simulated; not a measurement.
{"formula": "GeSe", "space_group": "Pnma", "property": "an insulator's onset of absorption, refractive index and limiting solar efficiency", "method": {"name": "an absorption spectrum, starting from the crystal as relaxed in r²SCAN+rVV10", "program": "dft", "settings": {"gap": "own", "wavelength": 589, "thickness": 500}, "run_in": "r²SCAN+rVV10", "by_quantity": ["optical gap: r²SCAN+rVV10 with independent particles and r²SCAN+rVV10's gap, where absorption reaches 1 per μm", "birefringence: r²SCAN+rVV10 with independent particles and r²SCAN+rVV10's gap, at long wavelengths; in size", "electronic permittivity: r²SCAN+rVV10 with independent particles and r²SCAN+rVV10's gap; a mean over directions", "refractive index: r²SCAN+rVV10 with independent particles and r²SCAN+rVV10's gap, at long wavelengths; a mean over directions"], "in_general": "Direct transitions are summed as independent particles, usually on r²SCAN's bands, and all are moved by one shift, to the chosen method's least direct gap. Excitons, local fields, phonons and spin–orbit coupling are left out. Abbe numbers are typically a quarter too high, and absorption near the edge is often only half the measured. The DFT code gives the shifted dielectric function and the gap's transitions, from few k-points, since it interpolates by k·p theory. Our own scripts work out the absorption, indices, Kane energy and a film's limiting efficiency under NREL's ASTM G173 spectrum."}, "notes": ["Local fields would lower the index and the absorption most for light polarised perpendicular to its layers."], "structure": {"cell": {"a": 10.957, "b": 3.798, "c": 4.547}, "sites": [["Ge", "4c", 0.1242, 0.25, 0.1164], ["Se", "4c", 0.3518, 0.25, 0.9896]], "relaxed_in": "r²SCAN+rVV10", "starting_structure": "a measured one from the Crystallography Open Database"}, "values": {"photon_energy_at_which_absorption_reaches_1_per_μm_in_eV": "1.54 (0.51 eV above the gap)", "height_of_the_onset_of_absorption_above_the_band_gap_in_eV": 0.51, "Kane_energy_of_the_transition_across_the_least_direct_gap_in_eV": 0.09, "spread_of_the_onset_of_absorption_between_polarisations_in_eV": 0.34, "absorption_coefficient_at_589_nm_in_per_μm": 19.96, "limiting_solar_efficiency_of_a_film_500_nm_thick_in_%": 20.5, "refractive_index_at_589_nm": 4.53, "refractive_index_at_589_nm_if_that_lies_below_the_direct_gap": null, "long-wave_refractive_index_by_independent_particles": 3.67, "electronic_permittivity_by_independent_particles": 13.45, "birefringence_at_589_nm": 0.749, "birefringence_at_589_nm_if_that_lies_below_the_direct_gap": null, "long-wave_birefringence_by_independent_particles": 0.091, "Abbe_number": null}, "notes_on_the_results": {"notes": ["Optical spectrum by independent particles, in the DFT code with r²SCAN+rVV10, without excitons, local fields, phonons or spin–orbit coupling. The least direct gap is the same as in r²SCAN+rVV10, 1.03 eV. That is also its band gap.", "The transition across r²SCAN+rVV10's least direct gap, at Γ, is weak: its Kane energy 2|p|²/m is 0.09 eV, as a mean over polarisations (0.00 along a, 0.00 along b and 0.26 along c). The first one at that point whose mean Kane energy is 1 eV or more lies 0.97 eV higher.", "Averaged over polarisations, absorption reaches 1 per μm (10⁴ cm⁻¹) at 1.54 eV, which is 0.51 eV above the band gap of 1.03 eV, and 10 per μm at 1.89 eV. At 589 nm (2.10 eV) it is 20 per μm. Direct absorption that is under 1 per μm, but can still matter in a thick piece, begins at the least direct gap of 1.03 eV.", "Some polarisation reaches 1 per μm at 1.50 eV, and at 1.84 eV all of them do, a spread of 0.34 eV. By axis, it is first reached at 1.60 eV along a, 1.84 eV along b and 1.50 eV along c.", "Up to 8 eV, the mean ε₂ has a peak of 21 at 4.0 eV.", "With the ions held, the mean permittivity is 13.45 in the static limit, for a long-wave index of 3.67 and a birefringence of 0.091. At 589 nm the mean refractive index is 4.53 (4.28 along a, 5.03 along b and 4.28 along c), with a birefringence of 0.749. That photon's energy lies above the direct gap, so the index there is the real part of a complex one, and can change fast with the wavelength. The mean index doesn't rise from 656 nm to 486, where it is 4.70 and 4.40, so it has no Abbe number.", "Sunlight (AM1.5G) offers 46.6 mA/cm² above the band gap of 1.03 eV, of which a film 500 nm thick on a mirror, with no reflection at its front, absorbs 30.5. With only the radiative loss of a perfect absorber with that gap, the film's efficiency would be 20.5%."]}, "run_times": {"this_calculation": ["r²SCAN+rVV10 single point with independent-particle optics, 2 runs (8 atoms, 100 k-points): 19 s (1 k-point for the optics, 13 empty bands) and 4.3 min (36 empty bands) on 4 vCPUs (Intel Xeon)."]}}